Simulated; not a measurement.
{"step": "Ti(N(CH3)2)2(NH2)* → Ti(N(CH3)2)(NH2)* + N(CH3)2*", "face": "TiN(100)", "about": "Part of a network of reactions for the thermal atomic layer deposition of TiN on itself. The slab was cut from the crystal at rev-vdW-DF2's lattice (a = 4.230 Å), and is 6.4 Å thick, with its lowest 50% of atoms held and N and Ti outermost. In rev-vdW-DF2 it had the lowest surface energy of 6 endings with the film's own formula, of 6 low-index faces that aren't polar, each in its smallest cell. In rev-vdW-DF2's tests of this slab with Cl, CO and an adatom, a finer k-mesh than the energies' moved an energy of adsorption by up to 0.03 eV (1.4%), a wider cell (where the site was the same) by 0.010 eV (0.5%), and more held layers by 0.12 eV (6.2%), where the percentages are of those energies' mean size. Its low work function can bring the program's warning of density in the vacuum, but 7.5 Å more vacuum moved the energies of NH₃, NH₂ and Br by under 0.001 eV (0.1% of their binding). Vibrations are taken on a rigid slab, so by the reduced mass the stretch of a bond to one of its N, other than H's, can be a quarter or more too low.", "method": "Plane-wave PAW DFT in our DFT code. rev-vdW-DF2 made the structures and vibrations, from starts that learned potentials proposed, and r²SCAN+rVV10, optB88-vdW and RPBE are single points on those structures. optB88-vdW is close kin to rev-vdW-DF2, so their agreement shows little, and RPBE has no dispersion, so it binds large fragments too weakly. A star marks what is adsorbed. Each fragment is alone in its cell on a clean face, where a film that grows is crowded and rough. Energies are electronic, with no zero-point energy unless they say so. The slab is Ti48N48, with its lowest 48 atoms held, in a cell of 1.07 nm² by 25 Å, with a dipole correction. Its k-mesh is 2×2 shifted for structures and 3×3 for energies, which are extrapolated from a Gaussian smearing of 0.2 eV. Each energy had a search for lower electronic states. rev-vdW-DF2's also tested for a magnet, and the other methods have spin only where it found one. Wavenumbers are with the slab held still, so by the reduced mass the stretch of a bond to one of its atoms is too low, by up to about half where that atom is much the lighter. Reactants and products are each at their lowest found, and apart, from runs that aren't among those timed here. Atoms count as bonded within 1.22 times the sum of their covalent radii plus 0.1 Å, and hollows of different stacking aren't told apart.", "search": "The learned potential PET-MAD began 18 scans and 40 guesses with the bonds half made, and refined the lowest, which it also tried at 24 other places. Another learned potential climbed from 32 copies of the lowest tops. DFT tried 2 of the lowest paths, and a lower one may exist. Moves between sites and conformers are taken to be faster than the step. One calculator jumped between all these structures, which is the likely cause of any warning on its trajectory's energy.", "known_errors": ["Against 15 barriers of small molecules on Ru, Rh, Ir and NiAl, derived from measurements (three are those of functionals that match molecular beams, one of them RPBE), the mean absolute error was 0.41 eV (46% of the mean size) in rev-vdW-DF2, 0.50 (55%) in r²SCAN+rVV10, 0.35 (39%) in optB88-vdW and 0.16 (18%) in RPBE. On average rev-vdW-DF2 put the 7 from the gas 0.56 eV (77%) too low, the 5 splittings on the surface 0.29 eV (31%) too low and the 3 recombinations 0.28 eV (22%) too high. In rev-vdW-DF2, 29 differences between them of over 0.2 eV (0.87 on average) were 58% off, and 86% had the right sign. So rev-vdW-DF2 missed our pass mark (0.2 eV and 25%, with differences under 50% off and 85% right in sign). RPBE met it. Trends between faces are barely tested. No measured case had a halogen, a precursor or a large ligand, or was on Mo or a silicide.", "In all 26 whole reactions that were checked against tabulated enthalpies (of metal halides, carbonyls and RuO₄), all four methods put the way from the gaseous precursor to the film too far uphill, by a mean 1.6 to 1.9 eV a molecule (47% to 57% of the mean size). Their spread doesn't show this error, and how it's shared among the steps is unknown.", "A random 162 steps were searched again on PET-MAD alone, about three times as hard and from another seed. In rev-vdW-DF2 its top was over 0.1 eV lower (about 14% of a typical barrier) in 24, and that much higher in 11. Only 10 of the lower ones were converged saddles that lead to the products, and those were at most 0.5 eV lower.", "As a test of the program alone, VASP made r²SCAN+rVV10 single points on the same structures for 1099 steps of smaller fragments without spin. Its barriers differed from our DFT code's by a mean 0.004 eV (0.6% of their mean size), and by at most 0.03."], "outcome": "The top is a saddle that was converged on DFT's forces, with a negative curvature along its mode. DFT relaxations from its two sides gave the structures before and after it. Those could stop at 0.05 eV/Å, so either may be a shelf and no true minimum.", "top_above_the_reactants_eV": {"rev-vdW-DF2": 1.46, "r²SCAN+rVV10": 1.4, "optB88-vdW": 1.42, "RPBE": 1.45, "range": "0.06 eV, 4% of their mean size (0.06 eV without RPBE)"}, "reaction_energy_eV": {"rev-vdW-DF2": 0.84, "r²SCAN+rVV10": 0.73, "optB88-vdW": 0.8, "RPBE": 0.58, "range": "0.26 eV, 35% of their mean size (0.11 eV without RPBE)", "signs": "agree"}, "rates": {"about": "By transition-state theory, at kT/h over the highest in free energy of the top and the two sides, with no tunnelling, diffusion or count of equivalent paths. Where two fragments meet, a constant is per site, and is to be multiplied by both coverages. The adsorbate's atoms vibrate harmonically on a rigid slab, with imaginary modes and those under 50 cm⁻¹ raised to that, which understates the entropy of what is loosely bound.", "°C": [200, 300, 400], "forward": {"rev-vdW-DF2_zero_point_change_to_the_top_eV": -0.01, "rev-vdW-DF2_prefactor_over_the_top_at_300_°C_per_s": "1.4e+12", "log10_rate_constant_per_s": {"rev-vdW-DF2": [-3.3, -0.6, 1.3], "r²SCAN+rVV10": [-2.7, -0.1, 1.8], "optB88-vdW": [-2.9, -0.3, 1.6], "RPBE": [-3.2, -0.5, 1.4], "range": [0.6, 0.5, 0.5], "range_without_RPBE": [0.6, 0.5, 0.5]}}, "backward": {"rev-vdW-DF2_zero_point_change_to_the_top_eV": 0.01, "rev-vdW-DF2_prefactor_over_the_top_at_300_°C_per_s": "4.6e+11", "log10_rate_constant_per_s": {"rev-vdW-DF2": [5.0, 6.1, 6.9], "r²SCAN+rVV10": [4.4, 5.7, 6.6], "optB88-vdW": [5.0, 6.2, 7.0], "RPBE": [2.3, 3.9, 5.0], "range": [2.7, 2.3, 2.0], "range_without_RPBE": [0.6, 0.5, 0.4]}}}, "in_rev-vdW-DF2": {"apart": {"Ti(N(CH3)2)2(NH2)*": "Ti to 1 N and 4 Ti; N to 1 Ti (×3)", "Ti(N(CH3)2)(NH2)*": "Ti to 1 N and 4 Ti; N to 1 Ti (×2)", "N(CH3)2*": "N to 1 Ti"}, "along_the_path": {"before": {"eV_against_the_top_on_the_structures_mesh": -1.49, "parting_Ti1–N6_Å": 2.03, "bonded": "Ti to 1 N and 4 Ti; N to 1 Ti (×3)"}, "top": {"eV_against_the_top_on_the_structures_mesh": 0.0, "parting_Ti1–N6_Å": 3.34, "bonded": "Ti to 1 N and 4 Ti; N to 1 Ti (×3)"}, "after": {"eV_against_the_top_on_the_structures_mesh": -0.67, "parting_Ti1–N6_Å": 4.86, "bonded": "Ti to 1 N and 4 Ti; N to 1 Ti (×3)"}}, "at_the_top": {"bonds_to_the_slab_Å": {"Ti1–N(s)": [1.88], "Ti1–Ti(s)": [2.82, 2.87, 2.95, 3.01], "N6–Ti(s)": [2.21], "N15–Ti(s)": [2.33], "N20–Ti(s)": [2.27]}, "own_bonds_Å": {"C2–N6": 1.45, "N6–C7": 1.45, "Ti1–N15": 2.07, "C11–N15": 1.47, "N15–C16": 1.47, "Ti1–N20": 2.04}, "bader_charge_e": -0.54, "bader_charges_e": {"Ti1": 1.34, "C2": 0.34, "N6": -1.1, "C7": 0.34, "C11": 0.3, "N15": -1.19, "C16": 0.31, "N20": -1.31}, "work_function_eV": {"clean": 3.17, "with_it": 3.01}, "d_band_centre_of_the_bonded_atoms_when_clean_eV": 0.79, "largest_move_of_a_slab_atom_Å": 0.29, "wavenumbers_cm-1": "150i 86 91 107 110 113 120 164 174 214 227 229 234 239 269 274 281 295 360 364 380 448 475 499 533 592 613 904 910 1017 1024 1059 1060 1094 1100 1110 1122 1178 1205 1364 1368 1382 1392 1398 1413 1422 1423 1435 1438 1445 1452 1470 2770 2804 2813 2818 2830 2841 2881 2889 2930 2973 3001 3041 3355 3449", "structure_Å": "Ti1 0.00 0.00 1.87; C2 3.97 0.70 2.80; H3 4.43 -0.11 2.21; H4 3.50 0.22 3.69; H5 4.80 1.33 3.19; N6 3.01 1.46 2.03; C7 2.52 2.53 2.87; H8 1.86 3.20 2.31; H9 3.36 3.14 3.28; H10 1.96 2.16 3.77; C11 -0.54 -2.81 2.88; H12 -0.37 -3.88 2.63; H13 -1.53 -2.52 2.51; H14 -0.54 -2.74 3.99; N15 0.50 -1.96 2.30; C16 1.78 -2.32 2.91; H17 2.03 -3.39 2.70; H18 1.75 -2.22 4.01; H19 2.59 -1.70 2.52; N20 -0.52 1.94 2.22; H21 -1.52 2.09 2.40; H22 0.01 2.57 2.84; Ti(s) 0.61 -2.07 -0.02; Ti(s) -0.29 2.24 -0.02; Ti(s) 2.34 0.62 0.09; Ti(s) -2.00 -0.35 -0.08; N(s) 0.18 0.09 0.01"}}, "run_times": ["a search for a fragment's poses with the learned potential PET-MAD (118 atoms): 749 s on 16 vCPUs (AMD EPYC).", "a search for a step's saddles with the learned potential PET-MAD (118 atoms): 2,140 s on 16 vCPUs (AMD EPYC).", "rev-vdW-DF2 search for a saddle and its ends in our DFT code, with the learned potential PET-MAD choosing the steps (118 atoms): 1,788 s on 16 vCPUs (Intel Xeon).", "rev-vdW-DF2 relaxation of a slab in our DFT code (96 atoms): 72 s on 16 vCPUs (Intel Xeon).", "rev-vdW-DF2 single point on a slab in our DFT code, with a search for lower electronic states, 3 runs (96 to 118 atoms): 53 to 587 s each on 16 vCPUs (AMD EPYC, Intel Xeon).", "r²SCAN+rVV10 single point on a slab in our DFT code, with a search for lower electronic states, 2 runs (96 to 118 atoms): 141 to 274 s each on 16 vCPUs (AMD EPYC, Intel Xeon).", "optB88-vdW single point on a slab in our DFT code, with a search for lower electronic states, 2 runs (96 to 118 atoms): 46 to 53 s each on 16 vCPUs (AMD EPYC).", "RPBE single point on a slab in our DFT code, with a search for lower electronic states, 2 runs (96 to 118 atoms): 53 to 125 s each on 16 vCPUs (AMD EPYC, Intel Xeon).", "searches for saddles and their ends with a learned potential, and not DFT (118 atoms): 35 s on one shared H100.", "rev-vdW-DF2 force constants of an adsorbate by finite differences in our DFT code, 4 runs (118 atoms): 406 to 1,000 s each on 16 vCPUs (AMD EPYC, Intel Xeon)."]}